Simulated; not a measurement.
{"formula": "BaLa4Te5", "space_group": "C2/m", "property": "optical response and colour of a metal", "method": {"name": "r²SCAN+rVV10", "program": "dft", "known_error": "In our tests on 21 metals, its reflectance near 633 nm missed the measured one by 4 percentage points in the median, but by 19 to 28 in copper, TiN and AuAl₂, and in an earlier test by 38 in VN."}, "notes": ["The spectrum is that of independent particles, without local fields or spin–orbit coupling. The free electrons' damping isn't calculated, but taken as 0.1 eV. The transitions between bands are smeared by 0.1 eV, and their lifetimes, which would smooth peaks and dips, are left out.", "A reflectance is a flat surface's at normal incidence, and the colour is that of its mirror reflection in daylight. They and ε are means over polarisations. The film is free-standing and has that mean ε, and the sunlight is AM1.5G. The sphere is far smaller than the wavelength, and a value for a range is a mean over photon energy. The dip is the lowest clear local minimum from 390 to 750 nm, and its place is only rough.", "r²SCAN+rVV10 misplaces the f levels of La, so the transitions from or to them are unreliable.", "The lowest plasmon is taken as the first energy at which ε₁ rises through zero with an ε₂ under 2, or under 5 if that zero is sharp. The strongest peak of energy loss can lie far higher. Over 8 eV ε₁ often grazes zero, so the plasmon can be many eV wide, and another zero could have counted. Its energy hasn't been tested against measurement."], "values": {"unscreened_plasma_energy_of_free_electrons_eV": 3.45, "least_unscreened_plasma_energy_over_polarisations_eV": 2.8, "polarisation_of_plasmon_and_onset": "in the direction in which the crystal conducts best", "lowest_plasmon_eV": 11.53, "interband_onset_eV": null, "reflectance_percent": {"450 nm": 16, "550 nm": 12, "633 nm": 22, "650 nm": 24}, "permittivity_at_633_nm": {"ε1": 0.74, "ε2": 3.6}, "dip_in_reflectance": {"wavelength_nm": 510, "reflectance_percent": 10}, "interband_ε2": {"0.5 eV": 37, "0.75 eV": 7.9, "1 eV": 3.3, "1.25 eV": 2.6, "1.5 eV": 2.5, "2 eV": 3.3, "3 eV": 2.0, "5 eV": 9.3}, "colour_CIELAB": {"L*": 45, "a*": 17, "b*": -1, "C*": 17}, "sunlight_absorbed_by_an_opaque_piece_percent": 58, "daylight_through_a_10_nm_film_percent": 77, "width_of_hyperbolic_range_eV": 0.0, "absorption_of_a_small_sphere_in_water_um2_per_um3": {"400 to 700 nm": 14, "700 to 1350 nm": 24}, "mean_interband_ε2_from_800_to_2500_nm": 7.0}, "structure": {"cell": {"a": 15.403, "b": 4.623, "c": 11.361, "beta": 119.55}, "sites": [["Ba", "2a", 0, 0, 0], ["La", "4i", 0.2005, 0, 0.7891], ["La", "4i", 0.4044, 0, 0.5998], ["Te", "2c", 0, 0, 0.5], ["Te", "4i", 0.2015, 0, 0.3105], ["Te", "4i", 0.3902, 0, 0.1028]], "relaxed_in": "r²SCAN+rVV10", "starting_structure": "a calculated one from the Alexandria database"}, "ground_state": {"method": "r²SCAN+rVV10", "program": "dft", "energy_above_hull_meV_per_atom": 22, "magnetic_order": "none"}, "notes_on_the_results": {"notes": ["The free electrons' plasma energy is 3.45 eV (4.0 along b, 3.4 at 5° from a and 2.8 nearly perpendicular to the ab plane). The plasmon is given for light polarised in the direction in which the crystal conducts best. That polarisation's ε₁ first rises through zero at 1.61 eV, but with an ε₂ of 3.2 that is too damped to count as a plasmon. With such a loss a zero counts only if its width is under a fifth of its energy, and this one's width is 0.61 eV. The lowest zero that is sharp, or has little loss, is the plasmon at 11.53 eV.", "Up to 8 eV, the mean ε₂ of the transitions between bands has local peaks of 3.8 at 1.8 eV and 9.4 at 4.9 eV. For light polarised in the direction in which the crystal conducts best, the ε₂ of the transitions between bands is already over 1 at 0.3 eV, the lowest energy that is looked at, so no onset is given. A clear window, in which it stays under 1 just above the plasmon, is looked for only where the plasmon lies under 5 eV.", "At 633 nm, depending on the polarisation, the reflectance runs from 20 to 24%, a contrast of 3 points by the unrounded values.", "Between 0.5 and 5 eV, a small sphere of it in water absorbs with its most prominent peak at 1.40 eV, where its cross-section for each volume is 51 μm² per μm³ and ε is −3.3 + 2.7i for the polarisation that absorbs most. The sphere's plasmon needs ε₁ near −3.5 and a small ε₂.", "From 6.33 eV to 6.40 eV, ε₁ is negative for one polarisation and positive for another, and that is the widest of several such stretches. But to count as hyperbolic it has to be larger in size than ε₂ in both, and no such range is 0.05 eV wide. Within that stretch it comes nearest at 6.37 eV, where ε is −0.13 + 7.0i at 56° from a and 0.15 + 7.6i at 26° from c."]}, "run_times": {"this_property": ["r²SCAN+rVV10 single point with independent-particle optics (10 atoms, 200 k-points, 100-point k-mesh for the optics, 215 bands, k·p interpolation between the k-points): 1.7 min on 16 vCPUs (AMD EPYC)."]}}